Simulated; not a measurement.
{"formula": "Ag2SiS3", "space_group": "Cmc2_1", "property": "band gap", "method": {"name": "HSE06, without phonons or spin–orbit coupling, but for the values that name the coupling", "program": "dft", "known_error": "In our tests on 80 compounds of Cu or Ag, HSE06 missed the measured gap by 0.35 eV on average, and was usually too narrow."}, "notes": ["Coordinates of k are in the reciprocal axes of the conventional cell."], "caution": "The crystal's structure or ground state is in some doubt; see the notes after the results.", "values": {"band_gap_eV": 2.36, "gap_type": "indirect", "valence_top_at": "zone-boundary point k = (1, 0, 0)", "conduction_bottom_at": "Γ", "least_direct_gap_eV": 2.81, "least_direct_gap_at": "Γ", "band_gap_with_spin_orbit_eV": 2.34}, "structure": {"cell": {"a": 11.546, "b": 7.055, "c": 6.28}, "sites": [["Ag", "8b", 0.1482, 0.1353, 0], ["Si", "4a", 0, 0.3463, 0.472], ["S", "4a", 0, 0.3707, 0.8288], ["S", "8b", 0.1537, 0.2077, 0.3953]], "relaxed_in": "r²SCAN", "starting_structure": "a calculated one from the Open Quantum Materials Database"}, "ground_state": {"method": "r²SCAN", "program": "dft", "energy_above_hull_meV_per_atom": 12, "band_gap_eV": 1.7, "magnetic_order": "none"}, "notes_on_the_results": {"notes": ["The gap with spin–orbit coupling is HSE06's, less the 0.02 eV that the coupling takes from the gap in r²SCAN on this structure.", "The remaining notes are on the crystal's structure and ground state.", "Another structure of this formula, one from the Materials Project in space group P2_1/c, lies 9 meV per atom below the crystal."]}, "run_times": {"this_property": ["HSE06 single point with band energies (12 atoms, 36 k-points, bands at 4 k-points): 33 s on 16 vCPUs (AMD EPYC).", "r²SCAN+SOC single point with band energies (12 atoms, 36 k-points, with a search for the band edges over many further k-points): 24 s on 16 vCPUs (AMD EPYC).", "Together these used 15 vCPU-minutes.", "Of these, the runs added for a study of the band edges with spin–orbit coupling (methods run: r²SCAN+SOC) used 6.4 vCPU-minutes.", "A calculation may also rest on runs that weren't added for it."]}}